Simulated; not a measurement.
{"formula": "SrRhIrSn2", "space_group": "P4/nmm", "property": "optical response and colour of a metal", "method": {"name": "r²SCAN", "program": "dft", "known_error": "In our tests on 21 metals, its reflectance near 633 nm missed the measured one by 4 percentage points in the median, but by 19 to 28 in copper, TiN and AuAl₂, and in an earlier test by 38 in VN."}, "notes": ["The spectrum is that of independent particles, without local fields or spin–orbit coupling. The free electrons' damping isn't calculated, but taken as 0.1 eV. The transitions between bands are smeared by 0.1 eV, and their lifetimes, which would smooth peaks and dips, are left out.", "A reflectance is a flat surface's at normal incidence, and the colour is that of its mirror reflection in daylight. They and ε are means over polarisations. The film is free-standing and has that mean ε, and the sunlight is AM1.5G. The sphere is far smaller than the wavelength, and a value for a range is a mean over photon energy.", "The lowest plasmon is taken as the first energy at which ε₁ rises through zero with an ε₂ under 2, or under 5 if that zero is sharp. The strongest peak of energy loss can lie far higher. Over 8 eV ε₁ often grazes zero, so the plasmon can be many eV wide, and another zero could have counted. Its energy hasn't been tested against measurement."], "values": {"unscreened_plasma_energy_of_free_electrons_eV": 3.43, "least_unscreened_plasma_energy_over_polarisations_eV": 2.18, "polarisation_of_plasmon_and_onset": "across c", "lowest_plasmon_eV": 12.34, "interband_onset_eV": null, "reflectance_percent": {"450 nm": 50, "550 nm": 54, "633 nm": 59, "650 nm": 61}, "permittivity_at_633_nm": {"ε1": -6.1, "ε2": 13}, "interband_ε2": {"0.5 eV": 80, "0.75 eV": 54, "1 eV": 35, "1.25 eV": 33, "1.5 eV": 22, "2 eV": 13, "3 eV": 7.6, "5 eV": 5.6}, "plasmonic_quality_−ε1/ε2_at_633_nm": 0.46, "colour_CIELAB": {"L*": 79, "a*": 1, "b*": 6, "C*": 6}, "sunlight_absorbed_by_an_opaque_piece_percent": 39, "daylight_through_a_10_nm_film_percent": 34, "width_of_hyperbolic_range_eV": 0.0, "absorption_of_a_small_sphere_in_water_um2_per_um3": {"400 to 700 nm": 26, "700 to 1350 nm": 5.3}, "mean_interband_ε2_from_800_to_2500_nm": 43}, "structure": {"origin_choice": 2, "cell": {"a": 4.554, "c": 10.733}, "sites": [["Sr", "2c", 0.25, 0.25, 0.2459], ["Rh", "2a", 0.75, 0.25, 0], ["Ir", "2c", 0.25, 0.25, 0.631], ["Sn", "2b", 0.75, 0.25, 0.5], ["Sn", "2c", 0.25, 0.25, 0.8762]], "relaxed_in": "r²SCAN", "starting_structure": "a calculated one from the Open Quantum Materials Database"}, "ground_state": {"method": "r²SCAN", "program": "dft", "energy_above_hull_meV_per_atom": 0, "magnetic_order": "none"}, "notes_on_the_results": {"notes": ["The free electrons' plasma energy is 3.43 eV (3.9 across c and 2.2 along c). The plasmon is given for light polarised across c, where the crystal conducts best. That polarisation's ε₁ first rises through zero at 3.92 eV, but with an ε₂ of 4.4 that is too damped to count as a plasmon. With such a loss a zero counts only if its width is under a fifth of its energy, and this one's width is 1.96 eV. The lowest zero that is sharp, or has little loss, is the plasmon at 12.34 eV.", "For light polarised across c, the ε₂ of the transitions between bands is already over 1 at 0.3 eV, the lowest energy that is looked at, so no onset is given. A clear window, in which it stays under 1 just above the plasmon, is looked for only where the plasmon lies under 5 eV.", "At 633 nm, by axis, ε is −4.6 + 15i across c and −9.1 + 9.7i along c. Depending on the polarisation, it reflects 56% across c and 66% along c, a contrast of 10 points.", "Between 0.5 and 5 eV, a small sphere of it in water absorbs with its most prominent peak at 3.70 eV, where its cross-section for each volume is 62 μm² per μm³ and ε is −1.2 + 4.9i for the polarisation that absorbs most. The sphere's plasmon needs ε₁ near −3.5 and a small ε₂.", "From 5.14 eV to 5.82 eV, ε₁ is negative for one polarisation and positive for another, and that is the widest of several such stretches. But to count as hyperbolic it has to be larger in size than ε₂ in both, and no such range is 0.05 eV wide. Within that stretch it comes nearest at 5.60 eV, where ε is 3.1 + 5.5i across c and −1.3 + 4.9i along c."]}, "run_times": {"this_property": ["r²SCAN single point with independent-particle optics (10 atoms, 256 k-points, 93 empty bands, k·p interpolation between the k-points): 26 min on 4 vCPUs (AMD EPYC)."]}}